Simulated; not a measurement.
{"formula": "CoNi2Pt", "space_group": "I4/mmm", "property": "magnetocrystalline anisotropy and orbital moments", "method": {"name": "r²SCAN with spin–orbit coupling, in the projected form, by second variation, summed by tetrahedra", "program": "dft", "known_error": "On 20 ferromagnetic metals in our tests, given their measured structures and orders, it had the measured easy direction for 16 and the anisotropy constant within a factor of two for 10, but another order can reverse its sign. r²SCAN has no unique form for spins that can tilt. On 60 random magnets with small cells, in the DFT code but with smearing, older PAW data and coarser k-meshes, the spin–orbit part in its multicollinear form, which we trust less, differed from the projected form's by a median of 21%, and had the other sign for 6. In the projected form, second variation came within 10% of self-consistent runs for 56 of the 58 of those that had both."}, "notes": ["With so heavy an element, second variation can be a third off a self-consistent result.", "The anisotropy is for 0 K, and includes the dipolar energy. We haven't tested the orbital moments against measurements.", "The remaining notes are on the crystal's structure and ground state.", "r²SCAN puts the magnetic metals Cr, Fe and Co too low in energy beside many of their compounds, so one that has been made can seem unstable, most of all where that element is among its competing phases.", "r²SCAN can give a metal moments that are too large, or that the real one lacks, and can choose the wrong order."], "caution": "The crystal's structure or ground state is in some doubt; see the notes after the results.", "values": {"anisotropy_constant_MJ_per_m3": -5.21, "anisotropy_energy_meV_per_magnetic_atom": -0.52, "easy_plane_at_right_angles_to": "c", "direction_is_clear_of_the_k_point_error": true, "field_that_turns_it_out_of_the_plane_T": 14, "spin_magnetisation_T": 0.95, "orbital_moments_μB": {"spins along c": {"Co": 0.07, "Ni": 0.053, "Pt": 0.121}, "spins along a": {"Co": 0.08, "Ni": 0.02, "Pt": 0.142}}}, "structure": {"cell": {"a": 3.62, "c": 7.29}, "sites": [["Co", "2a", 0, 0, 0], ["Ni", "4d", 0, 0.5, 0.25], ["Pt", "2b", 0, 0, 0.5]], "relaxed_in": "r²SCAN", "starting_structure": "a calculated one from the Alexandria database"}, "ground_state": {"method": "r²SCAN", "program": "dft", "energy_above_hull_meV_per_atom": 34, "magnetic_order": "ferromagnetic"}, "notes_on_the_results": {"notes": ["Spin–orbit coupling is added to the collinear state by second variation. In r²SCAN the spin moments within atomic spheres are Co 2.04, Ni 0.88, Pt 0.40 μB. The magnetic atoms are taken to be those of Co and Ni.", "The spins lie in the plane at right angles to c. Along c they cost 0.52 meV per magnetic atom more, so K = −5.21 MJ/m³, to within about 0.39 from the k-points and how they are summed.", "In meV per magnetic atom, the energy along a less that along c is made of −0.44 from spin–orbit coupling in second variation with smearing, −0.08 from removing the smearing and +0.00 from the dipolar fields between the atoms (without a sample's shape). Half the change in each element's spin–orbit energy is Co +0.26, Ni +0.13, Pt −0.75. That splits what two elements cause together equally between them, and would add up to the first part if second order were exact.", "Orbital moments are means over a site's atoms, projected on orthogonalised (Löwdin) atomic orbitals, in second variation, and positive where parallel to the atom's spin.", "As a magnet it has no easy axis, and so no magnetic hardness.", "The dipolar part is summed over the spin density of the run without spin–orbit coupling. It leaves out each atom's field on itself, taking an atom to be all the points that lie nearest to it.", "In its projected form, r²SCAN sees the spin density only along the direction that is being tested, so a tilt of the spins away from that direction has no exchange field.", "The finest k-mesh has 23,328 points. The directions' energies are summed on it by tetrahedra, which have no smearing but converge more slowly with the k-mesh. The density, the spin and orbital moments and the elements' shares have a Gaussian smearing of 0.1 eV. The PAW data and the cutoff, of 627 eV, are the defaults of the DFT code.", "The remaining notes are on the crystal's structure and ground state.", "Another structure of this formula, one from Alexandria in space group I-4m2, lies 16 meV per atom below the crystal."]}, "run_times": {"this_property": ["r²SCAN single point (4 atoms, 864 k-points, spin-polarised): 29 s on 4 vCPUs (Intel Xeon).", "NumPy and SciPy, dipolar sum over the spin density: 2 s on 4 vCPUs (Intel Xeon).", "r²SCAN single point with force-theorem magnetic anisotropy, continued from the converged state, 2 runs (4 atoms, 864 k-points, spin-polarised): 2.9 min (6,912-point k-mesh for the non-self-consistent bands) and 6.8 min (23,328-point k-mesh for the non-self-consistent bands) on 4 vCPUs (Intel Xeon).", "Together these used 41 vCPU-minutes."]}}